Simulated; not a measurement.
{"material": "amorphous SiO₂ on InGaP₂", "family": "amorphous insulators on silicon, germanium and other cubic channels", "design": {"channel": "InGaP2", "host": "Si", "guest": null, "share": 0.4, "nitrogen": 0}, "what": "one periodic stack of amorphous SiO₂ and InGaP₂(001), with two interfaces", "formula": "Ga24In24O110P40Si49", "method": "A stack is periodic, with two abrupt interfaces on InGaP₂(001), and has no native oxide, interlayer, hydrogen or fixed charge. Both of the channel's faces end in Ga and In. The insulator has just enough extra anions to take the electrons of the faces' cut bonds. The channel is an unstrained, ordered cell of eight atoms, and not a random alloy. The insulator was melted and quenched between the faces by the learned potential PET-MAD, with every mass set to 25 u, under restraints that keep the channel whole, its back bonds free of anions, the anions apart and the film unpolarised. Then r²SCAN relaxed it for up to about eight steps at one k-point, with the channel's inner planes held, and lined up the two sides by the potentials at their atoms. The insulator's edges are medians over 6 cells of the glass alone, which PET-MAD quenched and r²SCAN relaxed. They are from PBE0 with 1/ε∞ of exact exchange, in one snapshot of PET-MAD's zero-point and 300 K vibrations. The channel's edges are HSE06's at r²SCAN's lattice, with the valence edge raised as spin–orbit coupling raises r²SCAN's. The code is our DFT code, but for the channel's lattice and spin–orbit shift and the glass's ε∞, which are VASP's.", "check_against_measurements": {"summary": "This method failed its check, against internal photoemission from one group on 12 channels and photoemission from seven groups on silicon. Between channels, a change in the insulator's conduction edge over the channel's valence edge was 0.68 eV off (root mean square), where 0.5 was allowed and predicting no change gives 0.70. A change of insulator was 0.69 eV off for electrons, against 0.64, and 0.87 for holes, against 0.92. Without silica, both were about twice as far off as predicting no change. Against internal photoemission, the conduction edges of insulators other than silica lay 0.5 eV too low on silicon, on average, and 0.5 eV too high on germanium. Barriers for holes were 0.7 eV too high on average, and Al₂O₃'s and HfO₂'s on silicon 0.9 to 2.3 eV too high. Nine of the alloy channels weren't compared, SiGe among them. The channel's gap, which the barrier for electrons subtracts, is unchecked, as are the density, the permittivity and the bonds.", "properties": {}}, "caveats": ["The potential feels no long-range field, and it sets where the ions near the interface end up, and so the interface's dipole. Melting eight pairs again in r²SCAN moved their mean barriers by up to 0.7 eV, and the standard errors leave that out.", "A stack has a gap if r²SCAN gives it over 0.3 eV at its one k-point. The others are averaged in, and the mean is unsound if they are the majority.", "By our own rule, a cell is partly crystallised if its cations' strongest Bragg peak is over half a perfect crystal's. Glassy ones have 0.15 to 0.4 of it, and some lie between.", "The hybrid's gaps of these glasses can miss those of real films by about 2 eV either way. Silica's is 9.9 eV against a measured 8.9 (Afanas'ev and Stesmans, 2000)."], "this_stack": {"electron_barrier_ev": 3.816, "hole_barrier_ev": 4.273, "r2scan_gap_at_one_k_point_ev": 1.981}, "mean_of_all_stacks": {"electron_barrier_ev": 3.939, "hole_barrier_ev": 4.15, "percent_with_a_gap": 90.0}, "partly_crystallised": false, "strongest_bragg_peak_of_the_cations": 0.207, "mean_atom_of_the_channel_faces": {"bonds_to_insulator_anions": 2.25, "bonds_to_insulator_cations": 0.125, "bonds_along_the_face": 0.0, "share_with_under_four_bonds": 0.062}, "largest_force_left_ev_angstrom": 0.06, "quench_ps": 13.8, "structure_from_learned_potential": {"lattice_angstrom": [[11.355, 0.0, 0.0], [0.0, 11.355, 0.0], [0.0, 0.0, 33.08]], "sites_fractional": [["Ga", 0.0072, 0.9977, 0.4245], ["In", 0.2416, 0.2329, 0.4309], ["Ga", 0.0058, 0.5078, 0.4059], ["In", 0.2232, 0.7354, 0.4271], ["Ga", 0.5041, 0.0196, 0.4281], ["In", 0.7599, 0.2521, 0.4355], ["Ga", 0.4611, 0.4947, 0.4299], ["In", 0.8098, 0.7808, 0.4412], ["P", 0.1241, 0.3602, 0.3782], ["P", 0.39, 0.1346, 0.3839], ["P", 0.1145, 0.8714, 0.3814], ["P", 0.3836, 0.6368, 0.3859], ["P", 0.608, 0.3753, 0.3935], ["P", 0.8887, 0.1322, 0.3869], ["P", 0.6266, 0.8724, 0.396], ["P", 0.8801, 0.648, 0.3817], ["Ga", 0.9964, 0.2471, 0.3405], ["In", 0.2556, 0.0032, 0.3431], ["Ga", 0.0008, 0.7529, 0.339], ["In", 0.2556, 0.5032, 0.342], ["Ga", 0.5048, 0.2569, 0.3434], ["In", 0.7497, 0.9988, 0.3465], ["Ga", 0.5087, 0.7593, 0.3458], ["In", 0.7441, 0.5004, 0.3462], ["P", 0.1144, 0.125, 0.3003], ["P", 0.3856, 0.375, 0.3003], ["P", 0.1144, 0.625, 0.3003], ["P", 0.3856, 0.875, 0.3003], ["P", 0.6144, 0.125, 0.3003], ["P", 0.8856, 0.375, 0.3003], ["P", 0.6144, 0.625, 0.3003], ["P", 0.8856, 0.875, 0.3003], ["Ga", 0.0, 0.0, 0.2574], ["In", 0.25, 0.25, 0.2574], ["Ga", 0.0, 0.5, 0.2574], ["In", 0.25, 0.75, 0.2574], ["Ga", 0.5, 0.0, 0.2574], ["In", 0.75, 0.25, 0.2574], ["Ga", 0.5, 0.5, 0.2574], ["In", 0.75, 0.75, 0.2574], ["P", 0.1144, 0.375, 0.2145], ["P", 0.3856, 0.125, 0.2145], ["P", 0.1144, 0.875, 0.2145], ["P", 0.3856, 0.625, 0.2145], ["P", 0.6144, 0.375, 0.2145], ["P", 0.8856, 0.125, 0.2145], ["P", 0.6144, 0.875, 0.2145], ["P", 0.8856, 0.625, 0.2145], ["Ga", 0.0, 0.25, 0.1716], ["In", 0.25, 0.0, 0.1716], ["Ga", 0.0, 0.75, 0.1716], ["In", 0.25, 0.5, 0.1716], ["Ga", 0.5, 0.25, 0.1716], ["In", 0.75, 0.0, 0.1716], ["Ga", 0.5, 0.75, 0.1716], ["In", 0.75, 0.5, 0.1716], ["P", 0.1144, 0.125, 0.1287], ["P", 0.3856, 0.375, 0.1287], ["P", 0.1144, 0.625, 0.1287], ["P", 0.3856, 0.875, 0.1287], ["P", 0.6144, 0.125, 0.1287], ["P", 0.8856, 0.375, 0.1287], ["P", 0.6144, 0.625, 0.1287], ["P", 0.8856, 0.875, 0.1287], ["Ga", 0.0015, 0.9964, 0.0868], ["In", 0.2571, 0.2443, 0.0872], ["Ga", 0.9967, 0.5049, 0.088], ["In", 0.2507, 0.7561, 0.0854], ["Ga", 0.5053, 0.9907, 0.0844], ["In", 0.7512, 0.2446, 0.0859], ["Ga", 0.5063, 0.4926, 0.0886], ["In", 0.7544, 0.7489, 0.0836], ["P", 0.1096, 0.3728, 0.0501], ["P", 0.3841, 0.1113, 0.0426], ["P", 0.1052, 0.867, 0.0438], ["P", 0.399, 0.6209, 0.049], ["P", 0.6085, 0.3658, 0.0425], ["P", 0.8797, 0.1127, 0.0447], ["P", 0.6211, 0.8698, 0.037], ["P", 0.9024, 0.6302, 0.0402], ["Ga", 0.002, 0.24, 0.0091], ["In", 0.1977, 0.034, 0.0091], ["Ga", 0.0082, 0.7381, 0.9811], ["In", 0.2446, 0.5039, 0.0157], ["Ga", 0.4828, 0.2432, 0.0006], ["In", 0.7875, 0.9657, 0.9943], ["Ga", 0.516, 0.7219, 0.0004], ["In", 0.7618, 0.4898, 0.0108], ["O", 0.4382, 0.1511, 0.8485], ["O", 0.2252, 0.9805, 0.7069], ["Si", 0.6207, 0.1047, 0.9236], ["O", 0.0223, 0.4043, 0.6012], ["O", 0.4669, 0.2778, 0.709], ["Si", 0.5744, 0.5769, 0.7062], ["O", 0.951, 0.4889, 0.5123], ["O", 0.4784, 0.0951, 0.5257], ["O", 0.6278, 0.537, 0.8937], ["Si", 0.8077, 0.2176, 0.8748], ["O", 0.6763, 0.6744, 0.7199], ["Si", 0.1268, 0.412, 0.8879], ["Si", 0.343, 0.3954, 0.9406], ["O", 0.0182, 0.2759, 0.7799], ["Si", 0.2825, 0.6802, 0.9514], ["Si", 0.8945, 0.3456, 0.6078], ["O", 0.1433, 0.4981, 0.6607], ["Si", 0.8959, 0.7378, 0.8961], ["Si", 0.9028, 0.4028, 0.9388], ["O", 0.3761, 0.3048, 0.7896], ["Si", 0.8933, 0.0751, 0.6209], ["O", 0.3585, 0.925, 0.8538], ["Si", 0.517, 0.1984, 0.6714], ["O", 0.2378, 0.4978, 0.5912], ["Si", 0.9674, 0.3431, 0.8193], ["O", 0.3684, 0.106, 0.7479], ["O", 0.9055, 0.6648, 0.8539], ["O", 0.8288, 0.6776, 0.4908], ["O", 0.2824, 0.7711, 0.6681], ["Si", 0.5436, 0.8757, 0.7855], ["O", 0.5652, 0.962, 0.8238], ["O", 0.3236, 0.223, 0.5653], ["O", 0.8973, 0.0036, 0.6634], ["Si", 0.1533, 0.4205, 0.62], ["O", 0.1119, 0.1624, 0.9802], ["O", 0.821, 0.3462, 0.5655], ["O", 0.1511, 0.4415, 0.7401], ["O", 0.8108, 0.4154, 0.6397], ["O", 0.8062, 0.848, 0.5624], ["O", 0.8764, 0.7823, 0.6349], ["O", 0.8924, 0.8153, 0.7134], ["O", 0.2192, 0.4994, 0.5137], ["Si", 0.1249, 0.9647, 0.6039], ["O", 0.1261, 0.5767, 0.4439], ["O", 0.8412, 0.2868, 0.833], ["O", 0.312, 0.6974, 0.8283], ["O", 0.5117, 0.5771, 0.4733], ["Si", 0.23, 0.086, 0.7393], ["O", 0.9868, 0.598, 0.708], ["O", 0.4722, 0.3869, 0.9213], ["O", 0.1769, 0.8582, 0.8074], ["O", 0.8959, 0.4299, 0.4366], ["Si", 0.1631, 0.7755, 0.5327], ["O", 0.9962, 0.3564, 0.7023], ["O", 0.7673, 0.0492, 0.5994], ["O", 0.1706, 0.2065, 0.7225], ["O", 0.6824, 0.6946, 0.6057], ["O", 0.7048, 0.8916, 0.6744], ["Si", 0.2939, 0.1884, 0.6117], ["O", 0.7297, 0.0374, 0.9428], ["O", 0.7594, 0.7198, 0.9125], ["Si", 0.9013, 0.6121, 0.8089], ["O", 0.5611, 0.5352, 0.7543], ["O", 0.2603, 0.0383, 0.5204], ["O", 0.6718, 0.1868, 0.8852], ["Si", 0.9555, 0.9874, 0.8617], ["O", 0.3309, 0.2307, 0.4843], ["Si", 0.5405, 0.5689, 0.5207], ["Si", 0.6979, 0.6036, 0.9294], ["O", 0.9099, 0.2141, 0.6255], ["O", 0.8685, 0.2673, 0.4865], ["Si", 0.1837, 0.859, 0.6858], ["O", 0.099, 0.0156, 0.8614], ["O", 0.5519, 0.1816, 0.9571], ["O", 0.2566, 0.7058, 0.9046], ["O", 0.6017, 0.9284, 0.7454], ["O", 0.9044, 0.3564, 0.9851], ["O", 0.5285, 0.0124, 0.902], ["Si", 0.9901, 0.725, 0.7305], ["O", 0.8496, 0.3054, 0.9103], ["O", 0.8829, 0.0991, 0.8758], ["O", 0.6563, 0.4856, 0.5266], ["O", 0.414, 0.1833, 0.638], ["O", 0.6161, 0.3976, 0.596], ["Si", 0.1918, 0.4669, 0.4685], ["O", 0.3507, 0.3353, 0.9847], ["O", 0.3946, 0.7551, 0.9657], ["Si", 0.5666, 0.7557, 0.5854], ["O", 0.9845, 0.6858, 0.9291], ["O", 0.5383, 0.3703, 0.8454], ["Si", 0.6555, 0.6401, 0.7683], ["Si", 0.442, 0.2273, 0.7536], ["O", 0.2009, 0.8375, 0.4872], ["O", 0.3102, 0.5334, 0.9538], ["O", 0.4544, 0.732, 0.6145], ["Si", 0.1033, 0.9778, 0.8131], ["O", 0.9126, 0.8756, 0.8867], ["Si", 0.313, 0.8359, 0.818], ["Si", 0.7147, 0.9567, 0.5669], ["O", 0.109, 0.8922, 0.6457], ["O", 0.9329, 0.8761, 0.9796], ["O", 0.6162, 0.4832, 0.6735], ["O", 0.5627, 0.0742, 0.6873], ["Si", 0.4722, 0.0132, 0.8573], ["O", 0.957, 0.4814, 0.8096], ["O", 0.6387, 0.2576, 0.5274], ["O", 0.2098, 0.2921, 0.6288], ["Si", 0.6074, 0.1283, 0.5099], ["O", 0.8826, 0.6338, 0.5695], ["Si", 0.8151, 0.7366, 0.5937], ["Si", 0.8445, 0.8721, 0.672], ["Si", 0.293, 0.5515, 0.5509], ["Si", 0.4202, 0.7497, 0.662], ["O", 0.1709, 0.6815, 0.9828], ["Si", 0.6842, 0.3698, 0.5538], ["O", 0.1146, 0.7871, 0.7206], ["O", 0.0486, 0.7005, 0.5215], ["O", 0.0309, 0.4439, 0.9234], ["O", 0.5907, 0.8971, 0.5815], ["O", 0.405, 0.546, 0.873], ["O", 0.6013, 0.7472, 0.7943], ["O", 0.2294, 0.0605, 0.611], ["Si", 0.9235, 0.6275, 0.5219], ["O", 0.5549, 0.7001, 0.5403], ["O", 0.0023, 0.0294, 0.5934], ["O", 0.4018, 0.8562, 0.7802], ["O", 0.3721, 0.9516, 0.4537], ["O", 0.4811, 0.8653, 0.6799], ["O", 0.2722, 0.6931, 0.5465], ["Si", 0.0858, 0.3104, 0.7386], ["O", 0.4288, 0.5147, 0.5458], ["O", 0.1751, 0.5277, 0.8645], ["O", 0.9126, 0.9178, 0.4571], ["O", 0.1594, 0.0663, 0.781], ["O", 0.063, 0.3267, 0.8559], ["Si", 0.0675, 0.4839, 0.7015], ["Si", 0.5896, 0.9393, 0.6971], ["O", 0.8021, 0.5086, 0.9447], ["Si", 0.5136, 0.4603, 0.8818], ["O", 0.5598, 0.2088, 0.7826], ["O", 0.0938, 0.3586, 0.4711], ["O", 0.3084, 0.4286, 0.4429], ["O", 0.2397, 0.3518, 0.9107], ["O", 0.7678, 0.5936, 0.7926], ["Si", 0.2492, 0.9753, 0.477], ["Si", 0.4822, 0.2607, 0.8211], ["O", 0.627, 0.6236, 0.9719], ["O", 0.1537, 0.0518, 0.4495], ["O", 0.1475, 0.874, 0.5667], ["O", 0.6099, 0.1247, 0.4598], ["Si", 0.2846, 0.6184, 0.8668], ["O", 0.6968, 0.0267, 0.525], ["O", 0.9709, 0.6989, 0.7781], ["Si", 0.9477, 0.3824, 0.4798], ["Si", 0.67, 0.3924, 0.6416], ["Si", 0.3477, 0.153, 0.5237], ["O", 0.4572, 0.6356, 0.688], ["O", 0.9589, 0.9615, 0.812], ["O", 0.6353, 0.2612, 0.6557]]}, "structure_after_r2scan": {"lattice_angstrom": [[11.355, 0.0, 0.0], [0.0, 11.355, 0.0], [0.0, 0.0, 33.08]], "sites_fractional": [["Ga", 0.0049, 0.9964, 0.4243], ["In", 0.2373, 0.2325, 0.4306], ["Ga", 0.0029, 0.5078, 0.4062], ["In", 0.2214, 0.7351, 0.427], ["Ga", 0.4994, 0.0192, 0.4279], ["In", 0.7585, 0.255, 0.4356], ["Ga", 0.4554, 0.4941, 0.4298], ["In", 0.8036, 0.7819, 0.4407], ["P", 0.1202, 0.3592, 0.3784], ["P", 0.3873, 0.1357, 0.3839], ["P", 0.1129, 0.8709, 0.3812], ["P", 0.3814, 0.6374, 0.3856], ["P", 0.6051, 0.3756, 0.394], ["P", 0.8869, 0.133, 0.3873], ["P", 0.6227, 0.8723, 0.396], ["P", 0.8786, 0.6485, 0.3816], ["Ga", 0.9945, 0.2457, 0.3402], ["In", 0.2549, 0.0025, 0.3432], ["Ga", 0.0001, 0.7521, 0.3388], ["In", 0.2539, 0.5018, 0.3423], ["Ga", 0.5042, 0.2561, 0.3435], ["In", 0.7486, 0.9983, 0.3469], ["Ga", 0.5078, 0.7586, 0.3455], ["In", 0.7432, 0.4992, 0.3465], ["P", 0.1144, 0.125, 0.3003], ["P", 0.3856, 0.375, 0.3003], ["P", 0.1144, 0.625, 0.3003], ["P", 0.3856, 0.875, 0.3003], ["P", 0.6144, 0.125, 0.3003], ["P", 0.8856, 0.375, 0.3003], ["P", 0.6144, 0.625, 0.3003], ["P", 0.8856, 0.875, 0.3003], ["Ga", 0.0, 0.0, 0.2574], ["In", 0.25, 0.25, 0.2574], ["Ga", 0.0, 0.5, 0.2574], ["In", 0.25, 0.75, 0.2574], ["Ga", 0.5, 0.0, 0.2574], ["In", 0.75, 0.25, 0.2574], ["Ga", 0.5, 0.5, 0.2574], ["In", 0.75, 0.75, 0.2574], ["P", 0.1144, 0.375, 0.2145], ["P", 0.3856, 0.125, 0.2145], ["P", 0.1144, 0.875, 0.2145], ["P", 0.3856, 0.625, 0.2145], ["P", 0.6144, 0.375, 0.2145], ["P", 0.8856, 0.125, 0.2145], ["P", 0.6144, 0.875, 0.2145], ["P", 0.8856, 0.625, 0.2145], ["Ga", 0.0, 0.25, 0.1716], ["In", 0.25, 0.0, 0.1716], ["Ga", 0.0, 0.75, 0.1716], ["In", 0.25, 0.5, 0.1716], ["Ga", 0.5, 0.25, 0.1716], ["In", 0.75, 0.0, 0.1716], ["Ga", 0.5, 0.75, 0.1716], ["In", 0.75, 0.5, 0.1716], ["P", 0.1144, 0.125, 0.1287], ["P", 0.3856, 0.375, 0.1287], ["P", 0.1144, 0.625, 0.1287], ["P", 0.3856, 0.875, 0.1287], ["P", 0.6144, 0.125, 0.1287], ["P", 0.8856, 0.375, 0.1287], ["P", 0.6144, 0.625, 0.1287], ["P", 0.8856, 0.875, 0.1287], ["Ga", 0.0004, 0.9965, 0.0859], ["In", 0.256, 0.2446, 0.0871], ["Ga", 0.9955, 0.5056, 0.0876], ["In", 0.2497, 0.7567, 0.0852], ["Ga", 0.5039, 0.9909, 0.0839], ["In", 0.7495, 0.2461, 0.0855], ["Ga", 0.5054, 0.4934, 0.0881], ["In", 0.7526, 0.7499, 0.0827], ["P", 0.1077, 0.3723, 0.0498], ["P", 0.38, 0.1101, 0.0422], ["P", 0.1044, 0.8666, 0.0425], ["P", 0.3954, 0.6197, 0.0482], ["P", 0.605, 0.3653, 0.0415], ["P", 0.8763, 0.1124, 0.0436], ["P", 0.6161, 0.8681, 0.0356], ["P", 0.9, 0.6302, 0.0392], ["Ga", 0.0002, 0.2407, 0.0087], ["In", 0.1946, 0.0345, 0.0067], ["Ga", 0.0031, 0.7404, 0.981], ["In", 0.2419, 0.5022, 0.0143], ["Ga", 0.4752, 0.2447, 0.0005], ["In", 0.7807, 0.9678, 0.9927], ["Ga", 0.5105, 0.7178, 0.9987], ["In", 0.7583, 0.4896, 0.0096], ["O", 0.421, 0.1519, 0.8457], ["O", 0.1992, 0.9761, 0.7066], ["Si", 0.6062, 0.1032, 0.923], ["O", 0.0084, 0.403, 0.5993], ["O", 0.4476, 0.2849, 0.7066], ["Si", 0.5626, 0.5819, 0.7054], ["O", 0.9428, 0.4913, 0.5128], ["O", 0.4721, 0.1008, 0.5273], ["O", 0.6134, 0.5296, 0.8921], ["Si", 0.7939, 0.2115, 0.8748], ["O", 0.6663, 0.6767, 0.7196], ["Si", 0.1141, 0.4087, 0.8844], ["Si", 0.3297, 0.3895, 0.9382], ["O", 0.987, 0.2699, 0.7769], ["Si", 0.2761, 0.6755, 0.9492], ["Si", 0.8797, 0.3477, 0.6068], ["O", 0.1204, 0.4972, 0.6599], ["Si", 0.8865, 0.7304, 0.8954], ["Si", 0.8935, 0.3928, 0.9373], ["O", 0.3579, 0.3073, 0.7872], ["Si", 0.8791, 0.0788, 0.6212], ["O", 0.343, 0.926, 0.8519], ["Si", 0.5018, 0.203, 0.6702], ["O", 0.224, 0.4971, 0.5911], ["Si", 0.9501, 0.3406, 0.8175], ["O", 0.3418, 0.113, 0.743], ["O", 0.9003, 0.6564, 0.8534], ["O", 0.8189, 0.6787, 0.4905], ["O", 0.2703, 0.775, 0.6664], ["Si", 0.5328, 0.8786, 0.7848], ["O", 0.5517, 0.9643, 0.8235], ["O", 0.3082, 0.2226, 0.5651], ["O", 0.8842, 0.0074, 0.6638], ["Si", 0.1377, 0.4203, 0.6193], ["O", 0.1077, 0.1636, 0.9787], ["O", 0.8067, 0.3483, 0.5645], ["O", 0.1211, 0.4352, 0.7383], ["O", 0.7962, 0.4201, 0.6381], ["O", 0.7951, 0.8542, 0.5617], ["O", 0.861, 0.7866, 0.6347], ["O", 0.8771, 0.8185, 0.7131], ["O", 0.2189, 0.5028, 0.5127], ["Si", 0.1086, 0.966, 0.6031], ["O", 0.1231, 0.5774, 0.4434], ["O", 0.8254, 0.2915, 0.8353], ["O", 0.2976, 0.6986, 0.8262], ["O", 0.4937, 0.579, 0.4742], ["Si", 0.2037, 0.0869, 0.7366], ["O", 0.9591, 0.5951, 0.7063], ["O", 0.4555, 0.3772, 0.9167], ["O", 0.1661, 0.8603, 0.8032], ["O", 0.8913, 0.4313, 0.4368], ["Si", 0.152, 0.7781, 0.5323], ["O", 0.9664, 0.3552, 0.6993], ["O", 0.7527, 0.0528, 0.6003], ["O", 0.1368, 0.2016, 0.7184], ["O", 0.6697, 0.6997, 0.6037], ["O", 0.6897, 0.8974, 0.6736], ["Si", 0.2783, 0.1883, 0.6114], ["O", 0.7128, 0.0283, 0.9406], ["O", 0.7497, 0.709, 0.9104], ["Si", 0.8883, 0.6094, 0.8078], ["O", 0.5471, 0.5395, 0.7532], ["O", 0.2571, 0.0359, 0.5203], ["O", 0.6569, 0.1875, 0.8852], ["Si", 0.9376, 0.9785, 0.8582], ["O", 0.324, 0.2306, 0.4846], ["Si", 0.5275, 0.5755, 0.5212], ["Si", 0.6871, 0.5935, 0.9275], ["O", 0.8942, 0.2178, 0.6258], ["O", 0.8656, 0.2681, 0.4867], ["Si", 0.1654, 0.8548, 0.6839], ["O", 0.08, 0.0115, 0.8588], ["O", 0.5449, 0.1823, 0.9573], ["O", 0.2481, 0.7021, 0.9026], ["O", 0.5912, 0.9325, 0.745], ["O", 0.9036, 0.3586, 0.9847], ["O", 0.5078, 0.0173, 0.9013], ["Si", 0.971, 0.7219, 0.7287], ["O", 0.8467, 0.2813, 0.9134], ["O", 0.859, 0.0882, 0.8699], ["O", 0.6456, 0.4948, 0.5264], ["O", 0.3992, 0.1806, 0.6372], ["O", 0.6019, 0.4018, 0.5946], ["Si", 0.1882, 0.4676, 0.4681], ["O", 0.3415, 0.333, 0.9829], ["O", 0.3905, 0.7477, 0.963], ["Si", 0.5544, 0.7632, 0.584], ["O", 0.9747, 0.6843, 0.9294], ["O", 0.5263, 0.3676, 0.8414], ["Si", 0.6428, 0.6422, 0.7678], ["Si", 0.4198, 0.2305, 0.7503], ["O", 0.1952, 0.8371, 0.4873], ["O", 0.3029, 0.5287, 0.9511], ["O", 0.4438, 0.7408, 0.6139], ["Si", 0.0873, 0.9755, 0.8105], ["O", 0.8993, 0.8679, 0.8845], ["Si", 0.3005, 0.8368, 0.8157], ["Si", 0.7038, 0.9631, 0.5663], ["O", 0.0914, 0.8885, 0.6438], ["O", 0.925, 0.8771, 0.9781], ["O", 0.6027, 0.4888, 0.6722], ["O", 0.55, 0.0822, 0.6884], ["Si", 0.4559, 0.0153, 0.856], ["O", 0.9414, 0.478, 0.8066], ["O", 0.627, 0.2676, 0.524], ["O", 0.1954, 0.2926, 0.6288], ["Si", 0.5984, 0.1345, 0.5091], ["O", 0.8732, 0.6395, 0.5693], ["Si", 0.803, 0.742, 0.5927], ["Si", 0.8294, 0.8762, 0.6717], ["Si", 0.2828, 0.5549, 0.5519], ["Si", 0.4087, 0.7576, 0.6612], ["O", 0.1656, 0.6773, 0.9808], ["Si", 0.6712, 0.3763, 0.5523], ["O", 0.0981, 0.775, 0.717], ["O", 0.0389, 0.7024, 0.5204], ["O", 0.0141, 0.4412, 0.918], ["O", 0.579, 0.9041, 0.58], ["O", 0.3941, 0.5433, 0.869], ["O", 0.5903, 0.7504, 0.7938], ["O", 0.213, 0.0609, 0.6116], ["Si", 0.9138, 0.6299, 0.5216], ["O", 0.5412, 0.709, 0.5388], ["O", 0.9866, 0.0325, 0.5932], ["O", 0.3915, 0.8582, 0.7786], ["O", 0.3683, 0.9494, 0.4536], ["O", 0.4661, 0.8742, 0.6798], ["O", 0.2584, 0.696, 0.5487], ["Si", 0.0536, 0.3055, 0.7356], ["O", 0.4204, 0.5225, 0.5489], ["O", 0.1646, 0.5245, 0.8616], ["O", 0.9095, 0.9161, 0.4565], ["O", 0.1392, 0.0703, 0.7797], ["O", 0.0537, 0.3231, 0.8514], ["Si", 0.0404, 0.4813, 0.6996], ["Si", 0.5761, 0.9463, 0.6969], ["O", 0.7889, 0.495, 0.9415], ["Si", 0.4998, 0.4546, 0.8785], ["O", 0.5378, 0.2053, 0.7786], ["O", 0.0886, 0.3616, 0.4717], ["O", 0.3031, 0.4268, 0.4421], ["O", 0.2232, 0.3479, 0.9091], ["O", 0.7527, 0.5945, 0.7931], ["Si", 0.2454, 0.9738, 0.4768], ["Si", 0.465, 0.2598, 0.8176], ["O", 0.6207, 0.6162, 0.9707], ["O", 0.1508, 0.0508, 0.4494], ["O", 0.1319, 0.8792, 0.5651], ["O", 0.6008, 0.126, 0.4593], ["Si", 0.2735, 0.6163, 0.8642], ["O", 0.6904, 0.0361, 0.5249], ["O", 0.9554, 0.6965, 0.7765], ["Si", 0.943, 0.3847, 0.4802], ["Si", 0.6554, 0.3976, 0.6402], ["Si", 0.3396, 0.1533, 0.524], ["O", 0.4471, 0.6441, 0.6873], ["O", 0.9443, 0.951, 0.8088], ["O", 0.619, 0.2667, 0.6542]]}, "definitions": "The barrier for holes is the channel's valence edge less the insulator's, and that for electrons is the insulator's conduction edge less the channel's. By our own rule, the glass's valence edge passes over one filled level for every 20 anions, which in oxides usually puts it 0.2 to 0.7 eV under the highest, and with nitrogen can put it further. Its conduction edge passes over up to as many empty levels that are spread over fewer than ten atoms.", "run_times": ["r²SCAN and HSE06 on the channel's crystal in our DFT code (8 atoms): 85 s on 16 vCPUs (Intel Xeon).", "melt, quench and vibrations of the glass with PET-MAD, 6 runs (117 atoms): 2,438 to 2,602 s each on 4 vCPUs (AMD EPYC).", "r²SCAN relaxation of the glass in our DFT code, 6 runs (117 atoms): 114 to 294 s each on 16 vCPUs (AMD EPYC, Intel Xeon).", "levels of the glass in our DFT code, once with HSE06 and twice with dielectric-dependent PBE0, 6 runs (117 atoms): 205 to 374 s each on 16 vCPUs (AMD EPYC, Intel Xeon).", "melt and quench of the insulator on the channel with PET-MAD, 10 runs (247 atoms): 461 to 1,534 s each on 16 vCPUs (AMD EPYC, Intel Xeon).", "r²SCAN relaxation of the stack in our DFT code, 10 runs (247 atoms): 119 to 558 s each on 16 vCPUs (AMD EPYC, Intel Xeon)."]}